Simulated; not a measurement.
{"fragment": "SiI", "formula": "SiI", "face": "ZrSi₂(021)", "about": "Part of a network of reactions for the thermal atomic layer deposition of ZrSi2 on itself. The slab was cut from the crystal at rev-vdW-DF2's lattice (a = 3.698, b = 14.789, c = 3.674 Å), and is 8.9 Å thick, with its lowest 56% of atoms held and Si outermost. In rev-vdW-DF2 it had the lowest surface energy, by only 2.8%, of 36 endings of 9 low-index faces that aren't polar, each in its smallest cell, at chemical potentials midway between those of the film's equilibria with its two neighbouring solids. In rev-vdW-DF2's tests of this slab with Cl, CO and an adatom, a finer k-mesh than the energies' moved an energy of adsorption by up to 0.02 eV (1.3%), a wider cell (where the site was the same) by 0.03 eV (2.3%), and more held layers by 0.10 eV (7.1%), where the percentages are of those energies' mean size. By rev-vdW-DF2's static energies this ending would take up more Si even at the film's Si-poor limit, so a lone fragment here binds to a face that would probably be partly covered.", "method": "Plane-wave PAW DFT. rev-vdW-DF2 made the structures and vibrations, from starts that learned potentials proposed, and r²SCAN+rVV10, optB88-vdW and RPBE are single points on those structures. optB88-vdW is close kin to rev-vdW-DF2, so their agreement shows little, and RPBE has no dispersion, so it binds large fragments too weakly. A star marks what is adsorbed. Each fragment is alone in its cell on a clean face, where a film that grows is crowded and rough. Energies are electronic, with no zero-point energy unless they say so. The slab is Zr18Si36, with its lowest 30 atoms held, in a cell of 0.92 nm² by 25 Å, with a dipole correction. Its k-mesh is 2×2 shifted for structures and 3×3 for energies, which are extrapolated from a Gaussian smearing of 0.2 eV. Each energy had a search for lower electronic states. rev-vdW-DF2's also tested for a magnet, and the other methods have spin only where it found one. Free molecules and solids were relaxed in rev-vdW-DF2 too, in cells and meshes of their own, and each method has one cutoff for them and the slab. Atoms count as bonded within 1.22 times the sum of their covalent radii plus 0.1 Å, and hollows of different stacking aren't told apart. Wavenumbers are with the slab held still, so by the reduced mass the stretch of a bond to one of its atoms is too low, by up to about half where that atom is much the lighter.", "search": "The learned potential PET-MAD relaxed 40 starts, which were made by docking it at random sites. It then tried 16 changes to the lowest. Another learned potential relaxed 48 more starts. DFT relaxed 3 of the proposed structures.", "known_errors": ["Against 9 binding energies of H, O and small molecules on Ru, Rh and Ir, derived from measurements, the mean absolute error was 0.33 eV (29% of the mean size) in rev-vdW-DF2, 0.49 (43%) in r²SCAN+rVV10, 0.33 (29%) in optB88-vdW and 0.29 (25%) in RPBE. In rev-vdW-DF2, all of them were too strong. RPBE's error is mostly that of NH₃ and two alkanes, which it binds too weakly or not at all. In rev-vdW-DF2, 7 differences between them of over 0.2 eV (0.61 on average) were 25% off, and 100% had the right sign. So rev-vdW-DF2 missed our pass mark (0.2 eV and 25%, with differences under 50% off and 85% right in sign). Trends between faces are barely tested. No measured case had a halogen, a precursor or a large ligand, or was on Mo or a compound.", "A random 75 early fragments were searched again, about three times as hard and from another seed. In rev-vdW-DF2 that found a state over 0.1 eV lower (3% of a mean formation energy) in 6 of them, by at most 0.8 eV. The larger ones among them had had about 50 to 65 starts on PET-MAD, where later ones have 112."], "first_starts_that_became_something_else_on_PET-MAD": {"I* + Si*": 17}, "formation_energy_eV": {"reaction": "SiH4(g) + HI(g) → SiI* + 2.5 H2(g)", "rev-vdW-DF2": -1.79, "r²SCAN+rVV10": -1.83, "optB88-vdW": -1.67, "RPBE": -1.35, "range": "0.48 eV, 29% of their mean size (0.16 eV without RPBE)", "signs": "agree"}, "in_rev-vdW-DF2": {"bonded": "Si to 3 Si and 2 Zr", "bonds_to_the_slab_Å": {"Si1–Si(s)": [2.42, 2.42, 2.73], "Si1–Zr(s)": [2.94, 2.94]}, "own_bonds_Å": {"Si1–I2": 2.5}, "bader_charge_e": -0.3, "bader_charges_e": {"Si1": 0.14, "I2": -0.44}, "work_function_eV": {"clean": 4.95, "with_it": 5.04}, "d_band_centre_of_the_bonded_atoms_when_clean_eV": 1.31, "largest_move_of_a_slab_atom_Å": 0.17, "wavenumbers_cm-1": "23 27 89 173 264 370", "poses_and_their_eV_above_it_on_the_structures_mesh": [["Si to 3 Si and 2 Zr", 0.0], ["Si to 2 Si and 2 Zr", 0.08]], "structure_Å": "Si1 0.00 0.00 0.62; I2 -0.19 0.13 3.10; Si(s) 0.28 -0.19 -2.09; Zr(s) -0.33 2.38 -1.09; Zr(s) -2.32 -0.60 -1.09; Si(s) -0.07 -2.15 -0.49; Si(s) 1.96 0.87 -0.49"}, "doubts": ["Some of these results are doubtful; see the notes after them."], "notes_on_the_results": {"doubts": ["In DFT 1 of its 3 starts didn't stay whole, and the lowest of those became I* + Si*, so this minimum may be a high and short-lived one, whose energy is no guide to how strongly the face binds it."]}, "run_times": ["a search for a fragment's poses with the learned potential PET-MAD (56 atoms): 80 s on 16 vCPUs (AMD EPYC).", "relaxations with a learned potential, and not DFT (56 atoms): 5 s on one shared H100.", "rev-vdW-DF2 relaxation of a slab, 4 runs (54 to 56 atoms): 18 to 113 s each on 16 vCPUs (AMD EPYC, Intel Xeon).", "rev-vdW-DF2 single point on a slab, with a search for lower electronic states, 4 runs (54 to 56 atoms): 11 to 164 s each on 16 vCPUs (AMD EPYC, Intel Xeon).", "r²SCAN+rVV10 single point on a slab, with a search for lower electronic states, 2 runs (54 to 56 atoms): 105 to 132 s each on 16 vCPUs (AMD EPYC, Intel Xeon).", "optB88-vdW single point on a slab, with a search for lower electronic states, 2 runs (54 to 56 atoms): 50 to 61 s each on 16 vCPUs (Intel Xeon).", "RPBE single point on a slab, with a search for lower electronic states, 2 runs (54 to 56 atoms): 16 to 17 s each on 16 vCPUs (AMD EPYC).", "rev-vdW-DF2 force constants of an adsorbate by finite differences in the DFT code (56 atoms): 266 s on 16 vCPUs (Intel Xeon)."]}